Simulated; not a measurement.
{"formula": "Sr3Cu2Ga4", "space_group": "C2/m", "property": "surface energy and work function", "of": {"face": "(2 0 -1)", "terminations": ["Sr, with Cu at 0.29 Å beneath it as cut", "Cu, with Ga at 1.16 Å beneath it as cut"]}, "method": {"name": "r²SCAN on a slab", "program": "dft", "known_error": "In our r²SCAN tests on four faces of Fe and Ni, work functions were 0.25 to 1.0 eV too low, and Fe's mean surface energy matched measurement; other magnets' are untested."}, "notes": ["The slab was started in the crystal's magnetic order, and no other was tried at the face.", "The surface stress is rough: in our test on one face of a metal, it went from 0.8 to 1.9 N/m with the mesh and the thickness.", "The cut breaks 14.3 Sr–Cu (3.34 to 3.36 Å), 14.3 Sr–Ga (3.35 to 3.40 Å) and 4.8 Cu–Ga (2.49 Å) bonds per nm², for the two new faces together.", "The slab's two sides differ, so its energy and stress are their means, and any pair of numbers is in the order of the terminations.", "The slab is bare and stoichiometric. A learned potential (PET-OMat) chose its cut and starting positions, from which r²SCAN relaxed it, with its middle held. A reconstruction may have been missed, and no other thickness was tried."], "caution": "The crystal's structure or ground state is in some doubt; see the notes after the results.", "structure": {"cell": {"a": 11.779, "b": 4.293, "c": 8.832, "beta": 99.16}, "sites": [["Sr", "2a", 0, 0, 0], ["Sr", "4i", 0.3307, 0, 0.3341], ["Cu", "4i", 0.3888, 0, 0.7225], ["Ga", "4i", 0.0557, 0, 0.3875], ["Ga", "4i", 0.2787, 0, 0.9413]], "relaxed_in": "r²SCAN", "starting_structure": "a calculated one from the Alexandria database", "slab": {"atoms": 18, "thickness_A": 10.5, "surface_cell": {"a": 4.29, "b": 10.04, "gamma": 77.6}}}, "values": {"mean_surface_energy_J_per_m2": 0.89, "work_function_eV": [2.61, 3.67], "mean_tensile_surface_stress_averaged_over_directions_N_per_m": -0.1, "outer_atoms_move_out_from_slab_middle_A": [{"Sr": -0.2}, {"Cu": -0.27}]}, "ground_state": {"method": "r²SCAN", "program": "dft", "energy_above_hull_meV_per_atom": 51, "magnetic_order": "antiferromagnetic"}, "notes_on_the_results": {"notes": ["Another cut of this face gives 0.88 J/m².", "The remaining notes are on the crystal's structure and ground state.", "Only some starts reach its moments, and DFT often gives such a metal moments that the real one lacks, so this one's may not be real."]}, "run_times": {"this_property": ["The learned potential PET-OMat, first guess at the structure, which DFT may not use (9 atoms): 13 s on 4 vCPUs (AMD EPYC).", "The learned potential PET-OMat, screening and relaxations of candidate slabs, 3 runs (at most 96 atoms): from 43 s (1 face) to 5.4 min (15 faces) on 16 vCPUs (AMD EPYC), summing to 6.9 min.", "r²SCAN relaxation in a fixed cell, 7 runs (spin-polarised, cell with vacuum): from 2.6 min (18 atoms, 81 k-points, 4 steps) to 13 min (36 atoms, 18 k-points, 9 steps) on 16 vCPUs (Intel Xeon), summing to 40 min.", "r²SCAN single point, 12 runs: from 63 s (9 atoms, 1,092 k-points) to 16 min (36 atoms, 39 k-points, spin-polarised, cell with vacuum) on 16 vCPUs, summing to 76 min.", "Together these used 33 vCPU-hours.", "These runs were for 6 cuts of its faces together."]}}